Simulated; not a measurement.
{"series": "The ions of Fe(O)X, in the gas", "what_changes": "the ligand X", "about": "These values are gathered from the members' own records, and the series may have further members that aren't given here. A pair of members is compared in the methods that have both. The methods disagree on it if two put it in opposite orders, each by more than any stated margin, and it's otherwise too close to tell if one is within that margin. Signs are counted likewise. A percentage is null where the mean size is within the margin. Agreement between methods doesn't show that they're right.", "quantities": [{"quantity": "the vertical ionisation energy, in eV", "methods_and_checks": ["Single points in PySCF, in a triple-zeta basis with diffuse functions (quadruple zeta for CCSD(T)), on ωB97X-D3(BJ) structures, with a shared spin–orbit shift and, unless the value is vertical, zero-point energy. A member may never have been made. The check that follows covers only the members that are marked as within it. On 24 measured vertical ionisation energies of transition metals' compounds (d⁰ and d¹⁰ halides and oxides, metallocenes and two carbonyls), ωB97M-V is off by a mean of 0.22 eV (2.3%), which passes the limit of 5% that was set beforehand, as do its trends."], "members": [{"member": "FeOF (X = F)", "note": "In ωB97M-V, FeOF⁺ at the neutral's structure is a mixture of spins (⟨S²⟩ is 6.71, against 6.00 for a pure quintet), and no energy is corrected for that. The quartet of FeOF lies too close to its sextet to be sure of its spin.", "ωB97M-V": 11.13, "PBE0-D3(BJ)": 11.08, "r²SCAN-D4": 11.03, "B2GP-PLYP-D3(BJ)": 11.57, "CCSD(T)": 11.28}, {"member": "FeOCl (X = Cl)", "note": "In ωB97M-V, FeOCl⁺ at the neutral's structure is a mixture of spins (⟨S²⟩ is 6.72, against 6.00 for a pure quintet), and no energy is corrected for that. The quartet of FeOCl lies too close to its sextet to be sure of its spin.", "ωB97M-V": 10.95, "PBE0-D3(BJ)": 10.81, "r²SCAN-D4": 10.7, "B2GP-PLYP-D3(BJ)": 11.41, "CCSD(T)": 11.07}, {"member": "FeOBr (X = Br)", "note": "In ωB97M-V, FeOBr⁺ at the neutral's structure is a mixture of spins (⟨S²⟩ is 6.86, against 6.00 for a pure quintet), and no energy is corrected for that.", "ωB97M-V": 10.62, "PBE0-D3(BJ)": 10.53, "r²SCAN-D4": 10.29, "B2GP-PLYP-D3(BJ)": 10.63, "CCSD(T)": 10.67}, {"member": "FeO(OH) (X = OH, hydroxo)", "note": "In ωB97M-V, FeO(OH)⁺ at the neutral's structure is a mixture of spins (⟨S²⟩ is 6.74, against 6.00 for a pure quintet), and no energy is corrected for that. The quartet of FeO(OH) lies too close to its sextet to be sure of its spin.", "ωB97M-V": 10.27, "PBE0-D3(BJ)": 10.17, "r²SCAN-D4": 10.07, "B2GP-PLYP-D3(BJ)": 10.64, "CCSD(T)": 10.44}], "agreement": {"margin": 0.05, "all methods": {"on_each_member's_sign": {"agree": 4, "disagree": 0}, "on_each_pair's_order": {"agree": 5, "disagree": 0, "too_close_to_tell": 1}}, "PBE0-D3(BJ) against ωB97M-V": {"on_each_member's_sign": {"agree": 4, "disagree": 0}, "on_each_pair's_order": {"agree": 6, "disagree": 0}, "mean_difference": -0.095, "mean_absolute_difference_as_percent_of_the_mean_size": 0.9, "mean_absolute_difference_in_changes_between_members_as_percent_of_their_mean_size": 9.6}, "r²SCAN-D4 against ωB97M-V": {"on_each_member's_sign": {"agree": 4, "disagree": 0}, "on_each_pair's_order": {"agree": 6, "disagree": 0}, "mean_difference": -0.22, "mean_absolute_difference_as_percent_of_the_mean_size": 2.0, "mean_absolute_difference_in_changes_between_members_as_percent_of_their_mean_size": 25.4}, "B2GP-PLYP-D3(BJ) against ωB97M-V": {"on_each_member's_sign": {"agree": 4, "disagree": 0}, "on_each_pair's_order": {"agree": 5, "disagree": 0, "too_close_to_tell": 1}, "mean_difference": 0.32, "mean_absolute_difference_as_percent_of_the_mean_size": 3.0, "mean_absolute_difference_in_changes_between_members_as_percent_of_their_mean_size": 48.8}, "CCSD(T) against ωB97M-V": {"on_each_member's_sign": {"agree": 4, "disagree": 0}, "on_each_pair's_order": {"agree": 6, "disagree": 0}, "mean_difference": 0.123, "mean_absolute_difference_as_percent_of_the_mean_size": 1.1, "mean_absolute_difference_in_changes_between_members_as_percent_of_their_mean_size": 13.4}}}, {"quantity": "the adiabatic ionisation energy, in eV", "methods_and_checks": ["Single points in PySCF, in a triple-zeta basis with diffuse functions (quadruple zeta for CCSD(T)), on ωB97X-D3(BJ) structures, with a shared spin–orbit shift and, unless the value is vertical, zero-point energy. A member may never have been made. Each ion has the lowest form that any start reached. Other isomers weren't searched for, and may lie lower. The check that follows covers only the members that are marked as within it. On 23 measured adiabatic ionisation energies of transition metals' compounds (small oxides, carbonyls, Cp compounds and three monofluorides), ωB97M-V is off by a mean of 0.22 eV (2.9%), which passes the limit of 5% that was set beforehand, as do its trends."], "members": [{"member": "FeOF (X = F)", "note": "The methods disagree on the spin of FeOF⁺: the triplet is lower in B2GP-PLYP-D3(BJ), by up to 0.04 eV. The relaxed FeOF⁺ is taken as the quintet in every method. The methods disagree on the spin of FeOF⁺: the septet is lower in B2GP-PLYP-D3(BJ), by up to 0.09 eV. The relaxed FeOF⁺ is taken as the quintet in every method. Its own record has more doubts.", "ωB97M-V": 10.82, "PBE0-D3(BJ)": 10.76, "r²SCAN-D4": 10.33, "B2GP-PLYP-D3(BJ)": 11.59, "CCSD(T)": 10.77}, {"member": "FeOCl (X = Cl)", "note": "The double hybrid lies 0.78 eV outside the other functionals' range for this value. Either side may be wrong, as where one determinant describes a species badly. The quartet of FeOCl lies too close to its sextet to be sure of its spin. Its own record has more doubts.", "ωB97M-V": 10.5, "PBE0-D3(BJ)": 10.37, "r²SCAN-D4": 9.92, "B2GP-PLYP-D3(BJ)": 11.28, "CCSD(T)": 10.38}, {"member": "FeOBr (X = Br)", "note": "The double hybrid lies 0.76 eV outside the other functionals' range for this value. Either side may be wrong, as where one determinant describes a species badly. In B2GP-PLYP-D3(BJ) the adiabatic ionisation energy is above the vertical one, by up to 0.27 eV in electronic energy, which a method's own lowest structures and states couldn't give. These are single points on ωB97X-D3(BJ)'s, so at least one of the two values is poor there. Its own record has more doubts.", "ωB97M-V": 10.29, "PBE0-D3(BJ)": 10.13, "r²SCAN-D4": 9.67, "B2GP-PLYP-D3(BJ)": 11.04, "CCSD(T)": 10.13}, {"member": "FeO(OH) (X = OH, hydroxo)", "note": "The double hybrid lies 0.81 eV outside the other functionals' range for this value. Either side may be wrong, as where one determinant describes a species badly. The quartet of FeO(OH) lies too close to its sextet to be sure of its spin. Its own record has more doubts.", "ωB97M-V": 9.76, "PBE0-D3(BJ)": 9.67, "r²SCAN-D4": 9.18, "B2GP-PLYP-D3(BJ)": 10.58, "CCSD(T)": 9.68}], "agreement": {"margin": 0.05, "all methods": {"on_each_member's_sign": {"agree": 4, "disagree": 0}, "on_each_pair's_order": {"agree": 6, "disagree": 0}}, "PBE0-D3(BJ) against ωB97M-V": {"on_each_member's_sign": {"agree": 4, "disagree": 0}, "on_each_pair's_order": {"agree": 6, "disagree": 0}, "mean_difference": -0.11, "mean_absolute_difference_as_percent_of_the_mean_size": 1.1, "mean_absolute_difference_in_changes_between_members_as_percent_of_their_mean_size": 10.0}, "r²SCAN-D4 against ωB97M-V": {"on_each_member's_sign": {"agree": 4, "disagree": 0}, "on_each_pair's_order": {"agree": 6, "disagree": 0}, "mean_difference": -0.567, "mean_absolute_difference_as_percent_of_the_mean_size": 5.5, "mean_absolute_difference_in_changes_between_members_as_percent_of_their_mean_size": 11.5}, "B2GP-PLYP-D3(BJ) against ωB97M-V": {"on_each_member's_sign": {"agree": 4, "disagree": 0}, "on_each_pair's_order": {"agree": 6, "disagree": 0}, "mean_difference": 0.78, "mean_absolute_difference_as_percent_of_the_mean_size": 7.5, "mean_absolute_difference_in_changes_between_members_as_percent_of_their_mean_size": 6.5}, "CCSD(T) against ωB97M-V": {"on_each_member's_sign": {"agree": 4, "disagree": 0}, "on_each_pair's_order": {"agree": 6, "disagree": 0}, "mean_difference": -0.102, "mean_absolute_difference_as_percent_of_the_mean_size": 1.0, "mean_absolute_difference_in_changes_between_members_as_percent_of_their_mean_size": 10.9}}}, {"quantity": "the adiabatic electron affinity, in eV", "methods_and_checks": ["Single points in PySCF, in a triple-zeta basis with diffuse functions (quadruple zeta for CCSD(T)), on ωB97X-D3(BJ) structures, with a shared spin–orbit shift and, unless the value is vertical, zero-point energy. A member may never have been made. Each ion has the lowest form that any start reached. Other isomers weren't searched for, and may lie lower. The check that follows covers only the members that are marked as within it. On 36 measured adiabatic electron affinities of transition metals' compounds (mostly oxides and carbonyls, with only two halides), ωB97M-V is off by a mean of 0.20 eV (9.8%), which passes the limit of 12% that was set beforehand, as do its trends."], "members": [{"member": "FeOF (X = F)", "note": "The quartet of FeOF lies too close to its sextet to be sure of its spin.", "ωB97M-V": 2.54, "PBE0-D3(BJ)": 2.31, "r²SCAN-D4": 2.23, "B2GP-PLYP-D3(BJ)": 2.26, "CCSD(T)": 2.2}, {"member": "FeOCl (X = Cl)", "note": "The quartet of FeOCl lies too close to its sextet to be sure of its spin.", "ωB97M-V": 2.75, "PBE0-D3(BJ)": 2.53, "r²SCAN-D4": 2.45, "B2GP-PLYP-D3(BJ)": 2.44, "CCSD(T)": 2.43}, {"member": "FeOBr (X = Br)", "ωB97M-V": 2.8, "PBE0-D3(BJ)": 2.58, "r²SCAN-D4": 2.51, "B2GP-PLYP-D3(BJ)": 2.48, "CCSD(T)": 2.49}, {"member": "FeO(OH) (X = OH, hydroxo)", "note": "The quartet of FeO(OH) lies too close to its sextet to be sure of its spin.", "ωB97M-V": 2.21, "PBE0-D3(BJ)": 1.98, "r²SCAN-D4": 1.93, "B2GP-PLYP-D3(BJ)": 2.02, "CCSD(T)": 1.9}], "agreement": {"margin": 0.05, "all methods": {"on_each_member's_sign": {"agree": 4, "disagree": 0}, "on_each_pair's_order": {"agree": 5, "disagree": 0, "too_close_to_tell": 1}}, "PBE0-D3(BJ) against ωB97M-V": {"on_each_member's_sign": {"agree": 4, "disagree": 0}, "on_each_pair's_order": {"agree": 5, "disagree": 0, "too_close_to_tell": 1}, "mean_difference": -0.225, "mean_absolute_difference_as_percent_of_the_mean_size": 8.7, "mean_absolute_difference_in_changes_between_members_as_percent_of_their_mean_size": 2.0}, "r²SCAN-D4 against ωB97M-V": {"on_each_member's_sign": {"agree": 4, "disagree": 0}, "on_each_pair's_order": {"agree": 5, "disagree": 0, "too_close_to_tell": 1}, "mean_difference": -0.295, "mean_absolute_difference_as_percent_of_the_mean_size": 11.5, "mean_absolute_difference_in_changes_between_members_as_percent_of_their_mean_size": 5.1}, "B2GP-PLYP-D3(BJ) against ωB97M-V": {"on_each_member's_sign": {"agree": 4, "disagree": 0}, "on_each_pair's_order": {"agree": 5, "disagree": 0, "too_close_to_tell": 1}, "mean_difference": -0.275, "mean_absolute_difference_as_percent_of_the_mean_size": 10.7, "mean_absolute_difference_in_changes_between_members_as_percent_of_their_mean_size": 21.2}, "CCSD(T) against ωB97M-V": {"on_each_member's_sign": {"agree": 4, "disagree": 0}, "on_each_pair's_order": {"agree": 5, "disagree": 0, "too_close_to_tell": 1}, "mean_difference": -0.32, "mean_absolute_difference_as_percent_of_the_mean_size": 12.4, "mean_absolute_difference_in_changes_between_members_as_percent_of_their_mean_size": 5.1}}}, {"quantity": "the peak of the total cross section for ionisation by electrons, in Å²", "methods_and_checks": ["The binary-encounter-Bethe (BEB) model, on PySCF's Hartree–Fock orbitals with its threshold moved to DFT's ionisation energy, or on G₀W₀'s levels from ωB97X-D3(BJ). Both have core potentials beyond Ne. On 1 measured peak cross section of a transition metal's compound, BEB on Hartree–Fock's levels is off by 0.30 Å² (2.0%), but that is too few to judge."], "members": [{"member": "FeOF (X = F)", "note": "The quartet of FeOF lies too close to its sextet to be sure of its spin.", "BEB on Hartree–Fock's levels": 5.62, "BEB on G₀W₀'s levels": 6.35}, {"member": "FeOCl (X = Cl)", "note": "The quartet of FeOCl lies too close to its sextet to be sure of its spin.", "BEB on Hartree–Fock's levels": 7.3, "BEB on G₀W₀'s levels": 8.18}, {"member": "FeOBr (X = Br)", "BEB on Hartree–Fock's levels": 8.03, "BEB on G₀W₀'s levels": 8.89}, {"member": "FeO(OH) (X = OH, hydroxo)", "note": "The quartet of FeO(OH) lies too close to its sextet to be sure of its spin.", "BEB on Hartree–Fock's levels": 6.25, "BEB on G₀W₀'s levels": 7.41}], "agreement": {"BEB on G₀W₀'s levels against BEB on Hartree–Fock's levels": {"on_each_member's_sign": {"agree": 4, "disagree": 0}, "on_each_pair's_order": {"agree": 6, "disagree": 0}, "mean_difference": 0.908, "mean_absolute_difference_as_percent_of_the_mean_size": 13.3, "mean_absolute_difference_in_changes_between_members_as_percent_of_their_mean_size": 15.8}}}, {"quantity": "the mean static electronic polarisability, in Å³", "methods_and_checks": ["ωB97M-V without its VV10 term, in PySCF, with all electrons in x2c-TZVPPall and diffuse functions. The polarisability is the electronic part alone, from the dipole in small static fields. The check that follows covers only the members that are marked as within it. On 16 measured polarisabilities (of hydrides, halides, three metallocenes and OsO4), ωB97M-V is off by a mean of 0.31 Å³ (3.6%), which passes the limit of 6% that was set beforehand, as do its trends."], "members": [{"member": "FeOF (X = F)", "note": "The quartet of FeOF lies too close to its sextet to be sure of its spin.", "ωB97M-V": 4.74}, {"member": "FeOCl (X = Cl)", "note": "The quartet of FeOCl lies too close to its sextet to be sure of its spin.", "ωB97M-V": 7.19}, {"member": "FeOBr (X = Br)", "ωB97M-V": 8.47}, {"member": "FeO(OH) (X = OH, hydroxo)", "note": "The quartet of FeO(OH) lies too close to its sextet to be sure of its spin.", "ωB97M-V": 5.84}]}]}